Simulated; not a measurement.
{"property": "energy of a planar fault", "host": "BN", "host_structure": "wurtzite", "fault": "inversion domain boundary of the type IDB* on (1 0 -1 0)", "series": ["The inversion domain boundary of the type IDB* on (1 0 -1 0) in wurtzite crystals", "Planar faults in wurtzite BN"], "definition": "The energy is the excess over the perfect crystal, for each unit of the fault's area. The two elements change places across the boundary, and one side is shifted by c/2, so that as built no like atoms bond.", "method": "r²SCAN, with plane waves and PAW, in a periodic cell of 112 atoms with no vacuum, and two boundaries in its 62 Å. The learned potential PET-MAD relaxed 4 shaken starts, and 4 in cells doubled in the plane. r²SCAN relaxed the ideal structure, the potential's lowest and a shake of the best, with the atoms and the cell's third vector free. No atom was added or removed. The plane waves faded out smoothly about a cutoff of 510 eV, with Gaussian smearing of 0.01 eV, and energies are taken to zero width. It was relaxed on 11×7×1 k-points, and its energy is on 18×11×1. The DFT code's search for lower electronic states ran on each final structure, and included magnetic ones. HSE06, PBEsol and LDA repeated it as single points on r²SCAN's structures, at 480, 480 and 480 eV. The structures were scaled by 0.999 for PBEsol and 0.992 for LDA, which brings the pure host to that functional's own volume. HSE06 took the coarser mesh, and its energies add r²SCAN's change from that to the finer one. TASK gave band edges alone. There is no spin–orbit coupling, and no vibration or temperature. Neighbours are listed out to 1.90 Å, or to 1.22 times the nearest one's distance if that is more.", "known_errors": "Boundaries of this sort haven't been checked against measurements. Cells half as long again moved 14 faults' energies by 1.2 mJ/m² (0.5%) on average, and at most by 9 (2.5%). A search with about three times the starts changed none of 19 boundaries drawn at random.", "fault_energy_mJ_per_m2": {"r2SCAN": 814, "HSE06": 793, "PBEsol": 825, "LDA": 877}, "agreement": "The methods agree on the sign. They span 84, or 10% of their mean size.", "band_edges": {"about": "These are one-electron levels of the repeated cell, with no exciton. Each shift is from the perfect crystal's edge, aligned by the atoms' potentials midway between faults, and a narrowing over the gap means that the bands overlap. r²SCAN looked for the edges at the crystal's valleys and along lines of the plane's zone, and the other functionals took its best k-points, which are in the cell's first two reciprocal vectors. A share is a level's within 4 Å of a fault's middle, where 29% of the atoms lie. A level that the fault binds weakly or repels depends on the faults' spacing. A shift away from the gap comes from the repetition, and a lone fault has none. Against 12 measured falls of an exciton's energy at stacking faults, HSE06's narrowing had a median error of 23% (0.03 eV). It was within 15% for six of seven faults in 4H-SiC and 78% too large for the (4,1) fault, and 31 to 52% too small in GaN, ZnO and GaAs. Other boundaries' levels weren't checked. Cells half as long again moved five narrowings by 0.02 eV (14%) on average, and more than doubled 3C-SiC's, which is polar.", "HSE06": {"perfect_gap_eV": 6.521, "narrowing_eV": 0.009, "last_filled_level": {"shift_eV": 0.005, "share_near_a_fault": 0.32, "k_in_the_plane": [0.0, 0.0]}, "first_empty_level": {"shift_eV": -0.004, "share_near_a_fault": 0.31, "k_in_the_plane": [0.333, 0.0]}}, "r2SCAN": {"perfect_gap_eV": 5.735, "narrowing_eV": 0.01, "last_filled_level": {"shift_eV": 0.004, "share_near_a_fault": 0.32, "k_in_the_plane": [0.0, 0.0]}, "first_empty_level": {"shift_eV": -0.006, "share_near_a_fault": 0.31, "k_in_the_plane": [0.333, 0.0]}}, "TASK": {"perfect_gap_eV": 6.301, "narrowing_eV": 0.003, "last_filled_level": {"shift_eV": 0.0, "share_near_a_fault": 0.3, "k_in_the_plane": [0.0, 0.0]}, "first_empty_level": {"shift_eV": -0.003, "share_near_a_fault": 0.31, "k_in_the_plane": [0.333, 0.0]}}, "agreement_on_the_narrowing": "Every method is within 0.01 of zero."}, "at_the_fault_r2SCAN": {"energy_for_each_cell_of_the_plane_meV": 543.5, "area_of_that_cell_ang2": 10.7, "on_the_coarser_mesh_mJ_per_m2": 813, "expansion_along_the_normal_ang": 0.026, "nearest_inequivalent_atoms": [{"element": "N", "height_ang": -5.16, "neighbours_ang": "3 B at 1.561, 1 B at 1.576", "bader_charge_e": -2.26}, {"element": "B", "height_ang": -5.15, "neighbours_ang": "3 N at 1.561, 1 N at 1.576", "bader_charge_e": 2.26}, {"element": "B", "height_ang": -3.68, "neighbours_ang": "3 N at 1.560, 1 N at 1.578", "bader_charge_e": 2.26}, {"element": "N", "height_ang": -3.68, "neighbours_ang": "3 B at 1.560, 1 B at 1.578", "bader_charge_e": -2.26}, {"element": "B", "height_ang": -2.95, "neighbours_ang": "2 N at 1.559, 2 N at 1.574", "bader_charge_e": 2.26}, {"element": "N", "height_ang": -2.95, "neighbours_ang": "2 B at 1.559, 2 B at 1.574", "bader_charge_e": -2.26}, {"element": "N", "height_ang": -1.48, "neighbours_ang": "2 B at 1.545, 1 B at 1.565, 1 B at 1.572", "bader_charge_e": -2.28}, {"element": "B", "height_ang": -1.47, "neighbours_ang": "2 N at 1.543, 1 N at 1.565, 1 N at 1.573", "bader_charge_e": 2.28}, {"element": "B", "height_ang": -0.78, "neighbours_ang": "2 N at 1.545, 2 N at 1.570", "bader_charge_e": 2.27}, {"element": "N", "height_ang": -0.78, "neighbours_ang": "2 B at 1.543, 2 B at 1.570", "bader_charge_e": -2.28}]}, "starts_on_the_coarser_mesh_r2SCAN": [{"start": "the ideal structure", "atoms": 112, "energy_mJ_per_m2": 814, "sideways_move_from_the_ideal_ang": 0.14, "ended": "as the one given"}, {"start": "the potential's lowest", "atoms": 112, "energy_mJ_per_m2": 814, "sideways_move_from_the_ideal_ang": 0.14}, {"start": "a shake of the best", "atoms": 112, "energy_mJ_per_m2": 814, "sideways_move_from_the_ideal_ang": 0.14}], "perfect_crystal_r2SCAN": {"space_group": "P6_3mc (186)", "unstrained_cell_to_which_the_indices_refer": {"a_ang": 2.544, "b_ang": 2.544, "c_ang": 4.208, "alpha": 90.0, "beta": 90.0, "gamma": 120.0}, "bulk_modulus_at_fixed_shape_and_sites_GPa": 391, "unstrained_gap_eV": 5.74, "atoms": [{"element": "B", "neighbours_ang": "3 N at 1.561, 1 N at 1.576", "bader_charge_e": 2.26}, {"element": "N", "neighbours_ang": "3 B at 1.561, 1 B at 1.576", "bader_charge_e": -2.26}]}, "structure_r2SCAN": {"space_group": "Pbam (55)", "cell_ang": [[2.544, 0.0, 0.0], [0.0, 4.208, 0.0], [0.0, 0.0, 61.738]], "atoms_ang": ["B 0.000 4.132 0.708", "N 0.000 2.556 0.708", "B 1.272 2.028 1.443", "N 1.272 0.452 1.442", "B 1.272 4.132 2.911", "N 1.272 2.556 2.911", "B 0.000 2.028 3.645", "N 0.000 0.452 3.645", "B 0.000 4.132 5.114", "N 0.000 2.556 5.114", "B 1.272 2.028 5.848", "N 1.272 0.452 5.848", "B 1.272 4.132 7.317", "N 1.272 2.556 7.317", "B 0.000 2.028 8.051", "N 0.000 0.452 8.051", "B 0.000 4.132 9.520", "N 0.000 2.556 9.520", "B 1.272 2.028 10.254", "N 1.272 0.452 10.253", "B 1.272 4.134 11.724", "N 1.272 2.556 11.724", "B 0.000 2.027 12.455", "N 0.000 0.452 12.457", "B 0.000 4.130 13.937", "N 0.000 2.565 13.932", "B 1.272 2.028 14.625", "N 1.272 0.458 14.628", "N 1.272 2.164 16.189", "B 1.272 0.594 16.192", "N 0.000 4.264 16.885", "B 0.000 2.699 16.880", "N 0.000 2.170 18.361", "B 0.000 0.594 18.362", "N 1.272 4.273 19.093", "B 1.272 2.696 19.093", "N 1.272 2.169 20.564", "B 1.272 0.594 20.563", "N 0.000 4.273 21.297", "B 0.000 2.697 21.297", "N 0.000 2.170 22.766", "B 0.000 0.593 22.766", "N 1.272 4.274 23.500", "B 1.272 2.697 23.500", "N 1.272 2.170 24.969", "B 1.272 0.593 24.969", "N 0.000 4.273 25.703", "B 0.000 2.697 25.703", "N 0.000 2.169 27.172", "B 0.000 0.593 27.172", "N 1.272 4.273 27.906", "B 1.272 2.697 27.906", "N 1.272 2.169 29.375", "B 1.272 0.593 29.375", "N 0.000 4.273 30.109", "B 0.000 2.697 30.109", "N 0.000 2.169 31.578", "B 0.000 0.593 31.577", "N 1.272 4.273 32.312", "B 1.272 2.697 32.312", "N 1.272 2.169 33.780", "B 1.272 0.593 33.780", "N 0.000 4.273 34.515", "B 0.000 2.697 34.515", "N 0.000 2.170 35.983", "B 0.000 0.593 35.983", "N 1.272 4.273 36.717", "B 1.272 2.697 36.717", "N 1.272 2.170 38.186", "B 1.272 0.593 38.186", "N 0.000 4.273 38.920", "B 0.000 2.697 38.920", "N 0.000 2.170 40.389", "B 0.000 0.593 40.389", "N 1.272 4.273 41.123", "B 1.272 2.698 41.123", "N 1.272 2.169 42.593", "B 1.272 0.592 42.593", "N 0.000 4.274 43.326", "B 0.000 2.698 43.324", "N 0.000 2.160 44.801", "B 0.000 0.595 44.807", "N 1.272 4.268 45.498", "B 1.272 2.698 45.494", "B 1.272 4.132 47.061", "N 1.272 2.562 47.058", "B 0.000 2.026 47.749", "N 0.000 0.461 47.754", "B 0.000 4.131 49.232", "N 0.000 2.556 49.230", "B 1.272 2.030 49.963", "N 1.272 0.452 49.962", "B 1.272 4.132 51.433", "N 1.272 2.556 51.433", "B 0.000 2.028 52.167", "N 0.000 0.452 52.166", "B 0.000 4.132 53.635", "N 0.000 2.556 53.635", "B 1.272 2.028 54.369", "N 1.272 0.452 54.369", "B 1.272 4.132 55.838", "N 1.272 2.556 55.838", "B 0.000 2.028 56.572", "N 0.000 0.452 56.572", "B 0.000 4.132 58.041", "N 0.000 2.556 58.041", "B 1.272 2.028 58.775", "N 1.272 0.452 58.775", "B 1.272 4.132 60.244", "N 1.272 2.556 60.244", "B 0.000 2.028 60.978", "N 0.000 0.452 60.978"]}, "run_times": ["r²SCAN relaxation of the perfect crystal, in the DFT code (4 atoms): 9 s on 8 vCPUs (AMD EPYC).", "a search of a boundary's structures on the learned potential PET-MAD (112 atoms): 214 s on 16 vCPUs (AMD EPYC).", "r²SCAN relaxation of a fault, with single points of it and of the perfect crystal, in the DFT code (112 atoms): 1,610 s on 16 vCPUs (AMD EPYC).", "HSE06 single points on r²SCAN's structures, in the DFT code (112 atoms): 39 s on one H100.", "PBEsol search for the perfect crystal's volume, in the DFT code (4 atoms): 8 s on 8 vCPUs (Intel Xeon).", "PBEsol single points on r²SCAN's structures, in the DFT code, 2 runs (112 atoms): 50 to 220 s each on 16 vCPUs (AMD EPYC, Intel Xeon).", "LDA search for the perfect crystal's volume, in the DFT code (4 atoms): 10 s on 8 vCPUs (Intel Xeon).", "LDA single points on r²SCAN's structures, in the DFT code, 2 runs (112 atoms): 59 to 107 s each on 16 vCPUs (AMD EPYC).", "TASK single points on r²SCAN's structures, in the DFT code, 2 runs (112 atoms): 130 to 239 s each on 16 vCPUs (AMD EPYC, Intel Xeon 6975P-C)."]}